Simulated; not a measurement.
{"formula": "Sr2Pt4ZnSn3", "space_group": "P-4m2", "property": "plasma frequency and Fermi velocity", "method": {"name": "r²SCAN", "program": "The DFT code and BoltzTraP2 26.3.1", "known_error": "In our tests on 28 metals, its plasma frequencies missed the measured ones by 13% in the median and were mostly too high, most of all in the magnets Fe and FeSn, at 1.7 and 2.6 times the measured."}, "notes": ["BoltzTraP2 interpolated the bands from 1470 irreducible k-points. The sums over the Fermi surface are at 300 K, without spin–orbit coupling. The plasma frequency is Drude's, unscreened. All electrons are taken to have one mean free path λ, which isn't calculated. Correlations that make electrons heavier are left out."], "values": {"plasma_frequency_eV": 4.43, "rms_fermi_velocity_1e5_m_per_s": 5.81, "resistivity_times_mean_free_path_1e-16_ohm_m2": 15.5, "lowest_plasma_frequency_eV": 3.39, "highest_plasma_frequency_eV": 4.87, "resistivity_times_mean_free_path_along_best_axis_1e-16_ohm_m2": 12.7, "resistivity_times_mean_free_path_along_worst_axis_1e-16_ohm_m2": 28.1}, "structure": {"cell": {"a": 4.643, "c": 10.419}, "sites": [["Sr", "2g", 0, 0.5, 0.2498], ["Pt", "1a", 0, 0, 0], ["Pt", "1b", 0.5, 0.5, 0], ["Pt", "2g", 0, 0.5, 0.6207], ["Zn", "1c", 0.5, 0.5, 0.5], ["Sn", "1d", 0, 0, 0.5], ["Sn", "2g", 0, 0.5, 0.8733]], "relaxed_in": "r²SCAN", "starting_structure": "a calculated one from the Alexandria database"}, "ground_state": {"method": "r²SCAN", "program": "dft", "energy_above_hull_meV_per_atom": 20, "magnetic_order": "none"}, "notes_on_the_results": {"notes": ["The plasma frequency is 4.87 eV in the ab plane and 3.39 along c, with a root mean square of 4.43. On their own k-mesh, these sums have 0.50 states per eV and atom at the Fermi level.", "The resistivity times λ is 12.7 × 10⁻¹⁶ Ω m² in the ab plane and 28.1 along c, with a harmonic mean of 15.5."]}, "run_times": {"this_property": ["r²SCAN single point with band energies (10 atoms, 196 k-points, bands at 40 k-points): 27 s on 4 vCPUs (AMD EPYC).", "r²SCAN single point with band energies, 9 runs (10 atoms, 196 k-points): from 16 s (bands at 228 k-points) to 36 s (bands at 320 k-points) on 16 vCPUs (AMD EPYC), summing to 4.4 min.", "BoltzTraP2, band interpolation and Boltzmann transport, 5 runs (10 atoms, 8 bands): from 5 s (40 irreducible k-points) to 24 s (1,470 irreducible k-points) on 4 vCPUs (AMD EPYC), summing to 52 s.", "Together these used 76 vCPU-minutes."]}}